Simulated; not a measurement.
{"property": "capture of carriers at a defect's level", "host": "germanium", "formula": "Ge", "space_group": "Fd-3m", "defect": "Si on a site of Ge next to an interstitial H", "symbol": "Si_Ge–H_i", "level": "(+1/0)", "series": ["Capture at the levels of Si_Ge–H_i in germanium", "Capture at the (+1/0) level of Si_Ge in germanium, alone and with a neighbouring defect", "Capture at the (+1/0) level of H_i in germanium, alone and with a neighbouring defect"], "method": "Every value is calculated by DFT, and not measured, in our plane-wave PAW DFT code. Each is under its method's name: the screened hybrid HSE06; DD-r²SCAN, which is r²SCAN with a share of 1/ε∞ = 0.065 of unscreened exact exchange; the middle-range hybrid HISS; or plain r²SCAN, whose gap is too narrow. The cell has 216 sites, on the measured lattice (at 298 K, doi:10.1107/S0021889875010965), with a shifted 2×2×2 k-mesh and smooth cutoffs centred on 480 eV (HSE06 and HISS) and 510 eV (DD-r²SCAN and r²SCAN). The defect's runs and the band edges take large frozen cores for Ge. Each charge's start came from a search of many sites, shapes and spins in r²SCAN and HSE06, on an earlier build. HSE06 relaxed those starts. To find two states that a downhill path joins, one charge's structure is then given the other charge and relaxed. Each method relaxed both states at those spins, and followed each along the line through the minima, with closed shells kept unpolarised. Lower electronic states were searched for at both minima's structures, and not at the other points. The points take a looser SCF tolerance than the default, which moved a test's energy by under 0.2 meV. Where the carrier leaves its orbital on the defect, the difference of the two curves is extended as a straight line. Levels have Kumagai and Oba's correction (Phys. Rev. B 89, 195205), and count from that method's own band edges. Cross-sections follow Alkauskas, Yan and Van de Walle (Phys. Rev. B 90, 075202), on each method's anharmonic curves. All take HSE06's electron–phonon coupling with the bands within 26 meV of the edge, uncorrected for the cell's charge, and a point charge's Sommerfeld factor at HSE06's harmonic mean mass. That analysis is by our own code. There is no spin–orbit coupling, dispersion term, vibrational entropy or narrowing of the gap by vibrations.", "lab_check": {"result": "This kind missed most of the marks that were set before it was compared with measurements. Only its levels passed. The figures are HSE06's, mostly for Si, Ge and GaN, and no gate oxide or silicon nitride was checked.", "levels": "Passed in HSE06 and DD-r²SCAN, and missed in the other two. 55 of 57 were found, and missed by 0.13 eV on average (10% of the gap), and by up to 0.67. DD-r²SCAN's missed by 0.13, HISS's by 0.18 and r²SCAN's by 0.28. Differences within a host missed by 0.14 eV, which is 90% of their mean size, though those over 0.2 eV had the right sign in 93% of pairs. The only three in oxides (Ga₂O₃ and ZnO) were all about 0.4 eV too shallow (34 to 71% of their depth). HSE06's gaps of GaN and AlN are 8% too narrow, and the other hybrids' 5 to 16% too wide. Oxides' gaps may be further off.", "relaxation_energies": "Missed. 20 were too large by 0.17 eV on average (53% of the measured mean), as an offset and not a factor, and the other hybrids' were larger still. In GaN about 0.07 eV of that comes from how the measured ones are defined. Changes within a host were good to 28%, and those over 0.1 eV had the right sign in 96% of pairs. Ten phonon energies were 37% too low, largely as they leave out the ions beyond the cell.", "light": "Missed. All 16 energies were too low, by 0.45 eV on average (17%; DD-r²SCAN's missed by 12% and HISS's by 11%) and by up to 1.3 in ZnO, though changes over 0.2 eV within a host all had the right sign. Ten widths in GaN were within 11% on average, but their order was unreliable.", "cross_sections": "Missed badly. 30 of 44 got a value. The 16 that release under three times their relaxation energy were off by a median factor of 10, and by up to 10⁵. The other 14 were off by a median factor of about 6,000, and by up to 10¹⁰ or more, nearly all too low, as were all 7 at attractive centres.", "barriers": "Missed. The cross-sections' own had a value for only 11, which missed by 0.02 eV on average, or as much as their size. Of the 16 classical barriers on the curves, 8 were under 0.1 eV, and the rest were 0.12 to 2.3 eV. So a high barrier or a small cross-section here doesn't show that the real capture is slow."}, "known_error": "A random sample, of 69 levels of 25 defects, was repeated in HSE06 in a cell about twice as large, at one k-point. In gaps over 2 eV the levels moved by 0.3% of the gap on average, the relaxation energies by 1.5% of their mean and the barriers by 5% of theirs. In narrower gaps those were 1.3%, 7% and 27%, the last mostly in a few cases. Cross-sections typically moved under twofold, but at worst by over 10⁵ (in Ge). By the later, fuller set of those repeats, about one in nine distances between the minima, and one in seven Huang–Rhys factors, moved by 10% or more. Searching 26 crossings in all coordinates changed their barriers by about 20% of their mean, and lowered 5 by over 0.1 eV. In a small cell, VASP's HSE06 repeated 172 sums of the two relaxation energies to 0.3% of their mean in the wider gaps, and to 0.5% in the narrower. In one more it ended in another electronic state, and was 55% higher. A barrier that rests on an extended curve is rough. Searching 61 defects again, with three times the random moves, found a lower state at 7 of their 183 stable charges (4%).", "definitions": "Q is the mass-weighted distance along the straight line from the higher charge's minimum (x = 0) to the lower's (x = 1). A charge's relaxation energy is its energy at the other's structure above its own minimum. Its phonon energy is from the cell's curvature along Q about that minimum, and its Huang–Rhys factor counts the phonons in its relaxation. A barrier on the curves is the least classical energy at which the two states meet, with the carrier at its band's edge. Tunnelling or a crossing off the line can make a real activation energy far lower, and a repulsive centre's field adds to it. Marcus's is (released − λ)²/4λ, for the mean relaxation energy λ, where the two are within twofold. A capture is inverted if it releases more than the final charge's relaxation energy. Light's energies are vertical ones, between the level and that band's edge. They're given where they lie in the gap and both charges keep the carrier on the defect, and don't show that it glows. A width is at half height, for a Gaussian. It takes one vibration along the line for all those in the cell, and so is narrower than they would give wherever soft and stiff ones both take part. A cross-section is for direct capture by many phonons alone, into one final structure, and is the coefficient over √(3kT/m), with the density-of-states mass. It leaves out capture through excited or hydrogen-like states, other vibrations, Auger capture and light, so a real one can be far larger. The carrier is taken to be in its band, though many oxides trap holes by themselves. A host's atom between the sites, with an empty site beside it, has sometimes just swung aside by about 1 Å, with its bonds whole. A small v is a vacancy.", "notes_with_values_in_HSE06_unless_they_name_another_method": ["Some of these results are doubtful; see the notes after them."], "band_gap_eV": {"HSE06": 0.79, "DD-r²SCAN": 0.7, "HISS": 1.06, "r²SCAN": 0.45}, "level_above_valence_band_eV": {"HSE06": 0.67, "DD-r²SCAN": 0.56, "HISS": 0.86}, "distance_between_the_minima_u½Å": {"HSE06": 1.15, "DD-r²SCAN": 1.07, "HISS": 1.39}, "longest_move_of_an_atom_Å": {"HSE06": 0.04, "DD-r²SCAN": 0.05, "HISS": 0.09}, "states": [{"charge": 1, "net_spin_μB": 0, "structure_in_HSE06": "One H lies between the sites, with 1 Si at 1.57 Å and 1 Ge at 1.69 Å. One Si lies 0.38 Å from a 4-fold site of Ge, with 1 H at 1.57 Å and 3 Ge at 2.39 Å. Those two atoms are 1.57 Å apart.", "relaxation_energy_eV": {"HSE06": 0.05, "DD-r²SCAN": 0.05, "HISS": 0.08}, "phonon_energy_meV": {"HSE06": 18, "DD-r²SCAN": 18, "HISS": 20}, "Huang_Rhys_factor": {"HSE06": 2.8, "DD-r²SCAN": 2.5, "HISS": 4.3}}, {"charge": 0, "net_spin_μB": 1, "structure_in_HSE06": "One H lies between the sites, with 1 Si at 1.58 Å and 1 Ge at 1.76 Å. One Si lies 0.41 Å from a 4-fold site of Ge, with 1 H at 1.58 Å and 3 Ge at 2.37 Å. Those two atoms are 1.58 Å apart.", "relaxation_is_a_rough_one_from_an_extended_curve_in": "HSE06 and DD-r²SCAN", "relaxation_energy_eV": {"HSE06": 0.04, "DD-r²SCAN": 0.03, "HISS": 0.07}, "phonon_energy_meV": {"HSE06": 17, "DD-r²SCAN": 16, "HISS": 17}, "Huang_Rhys_factor": {"HSE06": 2.2, "DD-r²SCAN": 1.8, "HISS": 3.9}}], "electron_capture": {"reaction": "Si_Ge–H_i(+1) + e⁻ → Si_Ge–H_i(0)", "centre": "attractive", "energy_released_eV": {"HSE06": 0.12, "DD-r²SCAN": 0.14, "HISS": 0.2}, "barrier_rests_on_an_extended_curve_in": "HSE06, DD-r²SCAN and HISS", "barrier_on_the_curves_eV": {"HSE06": 0.08, "DD-r²SCAN": 0.15, "HISS": 0.1}, "Marcus's_barrier_eV": {"HSE06": 0.04, "DD-r²SCAN": 0.07, "HISS": 0.05}, "emitted_light_eV": {"HISS": 0.13}, "its_width_at_0_K_eV": {"HISS": 0.07}, "absorbed_light_that_frees_the_carrier_eV": {"HSE06": 0.18, "DD-r²SCAN": 0.19, "HISS": 0.28}, "no_cross_section": "No usable electron–phonon coupling was obtained."}, "hole_capture": {"reaction": "Si_Ge–H_i(0) + h⁺ → Si_Ge–H_i(+1)", "centre": "neutral", "energy_released_eV": {"HSE06": 0.67, "DD-r²SCAN": 0.56, "HISS": 0.86}, "barrier_rests_on_an_extended_curve_in": "HISS", "barrier_on_the_curves_eV": {"HSE06": 1.59, "DD-r²SCAN": 1.18, "HISS": 1.52}, "Marcus's_barrier_eV": {"HSE06": 2.2, "DD-r²SCAN": 1.85, "HISS": 2.07}, "emitted_light_eV": {"HSE06": 0.62, "DD-r²SCAN": 0.52, "HISS": 0.78}, "its_width_at_0_K_eV": {"HSE06": 0.08, "DD-r²SCAN": 0.07, "HISS": 0.1}, "absorbed_light_that_frees_the_carrier_eV": {"HISS": 0.93}, "no_cross_section": "No usable electron–phonon coupling was obtained."}, "agreement_between_methods": {"the_level_lies": {"in the gap's upper half": "HSE06, DD-r²SCAN and HISS"}, "the_lower_barrier_on_the_curves_is": {"the electron's": "HSE06, DD-r²SCAN and HISS"}, "the_electron's_capture_is": {"inverted": "HSE06, DD-r²SCAN and HISS"}, "the_hole's_capture_is": {"inverted": "HSE06, DD-r²SCAN and HISS"}, "range_of_λ_among_the_hybrids_as_percent_of_its_mean": 72}, "atoms_in_HSE06": {"orbital_that_takes_the_carrier": "By Löwdin's projections at x = 0.5 and one k-point, which can make like atoms differ, it has 27% on Ge1 (mostly p) and 19% on Si1 (mostly p), and 16% on the half of the atoms that is furthest from the defect.", "bonds_and_near_distances_that_change_most_Å_from_+1_to_0": ["Ge1–H1 1.694 → 1.758", "Ge1–Ge5 2.435 → 2.410", "Ge6–Ge1 2.435 → 2.410", "Ge1–Ge7 2.435 → 2.410", "Ge9–Ge7 2.450 → 2.430", "Ge5–Ge8 2.450 → 2.430"], "columns": "atom | place at x = 0, in Å from the defect's middle | move to x = 1, in Å | moments at x = 0 and 1, in μB", "nearest_atoms": ["Si1 | -0.45 0.45 0.45 | -0.02 0.02 0.02 | 0.00 0.17", "H1 | 0.45 -0.45 -0.45 | -0.01 0.01 0.01 | 0.00 0.03", "Ge1 | 1.43 -1.43 -1.43 | 0.03 -0.03 -0.03 | 0.00 0.25", "Ge2 | -1.69 -1.17 1.69 | -0.01 0.03 0.01 | 0.00 0.01", "Ge3 | -1.69 1.69 -1.17 | -0.01 0.01 0.03 | 0.00 0.01", "Ge4 | 1.17 1.69 1.69 | -0.03 0.01 0.01 | 0.00 0.01", "Ge5 | 2.66 -2.66 0.27 | 0.01 -0.01 -0.03 | 0.00 0.02", "Ge6 | 2.66 0.27 -2.66 | 0.01 -0.03 -0.01 | 0.00 0.02", "Ge7 | -0.27 -2.66 -2.66 | 0.03 -0.01 -0.01 | 0.00 0.02", "Ge8 | 4.04 -4.05 -1.20 | 0.01 -0.01 0.01 | 0.00 0.02", "Ge9 | 1.20 -4.05 -4.05 | -0.01 -0.01 -0.01 | 0.00 0.02"]}, "curves_in_HSE06": {"columns": "x | Q in u½Å | the cell's energy in eV above its own minimum, of Si_Ge–H_i(+1) | of Si_Ge–H_i(0). Brackets mark a point that the curve leaves out, as one charge's electrons are changing their state there or before it, and a dash one that wasn't obtained.", "points": ["-6.29 | -7.21 | 2.643 | –", "-4.80 | -5.49 | 1.430 | –", "-3.26 | -3.73 | 0.621 | (0.705)", "-1.63 | -1.87 | 0.147 | (0.224)", "0.00 | 0.00 | 0.000 | (0.034)", "0.25 | 0.29 | 0.003 | 0.021", "0.50 | 0.57 | 0.013 | 0.010", "0.75 | 0.86 | 0.029 | 0.003", "1.00 | 1.15 | 0.052 | 0.000", "2.84 | 3.25 | 0.406 | 0.154", "4.61 | 5.28 | 1.048 | 0.603", "6.48 | 7.42 | 2.035 | 1.401", "8.44 | 9.67 | 3.413 | 2.603"]}, "host_crystal": {"primitive_cell_Å": ["0.0000 2.8289 -2.8289", "-2.8285 -2.8288 0.0000", "0.0000 2.8289 2.8289"], "supercell_matrix": [[3, 6, 3], [3, 0, 3], [3, 0, -3]], "nearest_image_Å": 17, "means_over_directions_in_HSE06": {"optical_permittivity": 15.36, "static_permittivity": 15.4}, "masses_of_one_band_and_valley_in_HSE06": {"electron": {"density_of_states": 0.21, "harmonic_mean": 0.12}, "hole": {"density_of_states": 0.39, "harmonic_mean": 0.077}}}, "notes_on_the_results": {"notes_with_values_in_HSE06_unless_they_name_another_method": ["Si_Ge–H_i(0) is never the lowest charge (a negative U), by at least 0.40 eV: +1 and -1 are equal at 0.26 eV from the valence band's edge.", "In r²SCAN a carrier spread over the cell on relaxing, so there are no values."]}, "run_times": ["HSE06 relaxation and search for lower electronic states in our DFT code, 3 runs (217 atoms): 43 to 71 s each on one H100.", "HSE06 in our DFT code: both charges' relaxations, the points of both curves, and the searches for lower electronic states (217 atoms): 581 s on one H100.", "HSE06 relaxation of the perfect supercell, and band edges in the primitive cell, in our DFT code (216 atoms): 23 s on one H200.", "HSE06 electron–phonon couplings with the band edges in our DFT code (217 atoms): 172 s on one H100.", "DD-r²SCAN in our DFT code: both charges' relaxations, the points of both curves, and the searches for lower electronic states (217 atoms): 820 s on one H100.", "DD-r²SCAN relaxation of the perfect supercell, and band edges in the primitive cell, in our DFT code (216 atoms): 24 s on one H200.", "HISS in our DFT code: both charges' relaxations, the points of both curves, and the searches for lower electronic states (217 atoms): 625 s on one H100.", "HISS relaxation of the perfect supercell, and band edges in the primitive cell, in our DFT code (216 atoms): 38 s on one H200.", "r²SCAN in our DFT code: both charges' relaxations, the points of both curves, and the searches for lower electronic states (217 atoms): 4,416 s on 32 vCPUs (AMD EPYC 9755).", "r²SCAN relaxation of the perfect supercell, and band edges in the primitive cell, in our DFT code (216 atoms): 76 s on 32 vCPUs (AMD EPYC)."]}